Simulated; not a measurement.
{"formula": "ZnGeN2", "space_group": "P2_1/c", "property": "lattice thermal conductivity", "of": {"temperature_K": 300}, "method": {"name": "the phonons' Boltzmann equation with three-phonon, four-phonon and isotope scattering, and wave-like tunnelling between branches, on forces from r²SCAN", "program": "The DFT code, phono3py 4.13 and FourPhonon 1.3, with our own scripts for the force constants", "known_error": "In our test of r²SCAN near 300 K on 44 crystals that are bonded in three dimensions, it lay typically 13% above single crystals' measured values and 50% above polycrystals', and one in ten was off by a factor of 2."}, "notes": ["The conductivity is a mean over directions, for the perfect lattice as it is at 0 K, whether or not that survives to this temperature.", "The force constants were fitted to the forces in 86 randomly displaced supercells, with Born charges found by perturbation theory with r²SCAN.", "The strongest bonds set the cubic forces' share, which says little of a loosely held atom.", "The carriers' medians are weighted by the heat that each mode carries, and that of the free path needn't be the product of the other two. These medians follow whichever modes still carry the heat, so more scattering can raise them.", "Branches are counted from the lowest at each wavevector.", "The phonons' mesh has 567 wavevectors, and a listed mode's share of the heat is that of all its equivalent wavevectors together. The modes nearest Γ also stand for the longer waves that the mesh misses, so their shares, and those of the lowest frequencies, depend on the mesh.", "Tunnelling between branches is in the conductivity, and is left out of the shares of the heat and of the medians.", "The grains' walls are taken to scatter every phonon. The values by axis within one grain include tunnelling.", "The crystal is taken as perfectly ordered, and any mixing of its elements on one kind of site, as in a solid solution, would usually lower the conductivity, and greatly if their masses differ widely.", "Wavevectors q are in the reciprocal axes of the conventional cell.", "The remaining notes are on the crystal's structure and ground state.", "The gap in r²SCAN is typically 20 to 30% too narrow, by our tests."], "structure": {"cell": {"a": 5.477, "b": 6.381, "c": 5.47, "beta": 91.22}, "sites": [["Zn", "4e", 0.1751, 0.1325, 0.4063], ["Ge", "4e", 0.3327, 0.6373, 0.4156], ["N", "4e", 0.2038, 0.6468, 0.101], ["N", "4e", 0.3206, 0.1218, 0.0766]], "relaxed_in": "r²SCAN", "starting_structure": "a calculated one from the Alexandria database"}, "values": {"conductivity_W_per_m_K": 38, "conductivity_by_axis_W_per_m_K": {"a": 34, "b": 39, "c": 42}, "isotopically_pure_conductivity_W_per_m_K": 40, "conductivity_in_100_nm_grains_W_per_m_K": 11, "conductivity_by_axis_within_one_100_nm_grain_W_per_m_K": {"a": 9.7, "b": 11, "c": 13}, "frequency_below_which_heat_is_carried_in_100_nm_grains_cm-1": {"50%": 97, "90%": 203}, "percent_of_heat_by_the_lowest_three_branches_in_100_nm_grains": 63, "lattice_thermal_diffusivity_mm2_per_s": 15, "isochoric_heat_capacity_MJ_per_m3_K": 2.48, "heat_carriers": {"median_free_path_nm": 370, "median_speed_km_per_s": 3.5, "median_lifetime_ps": 86, "percent_of_heat_capacity_that_carries_half_the_heat": 0.49}, "frequency_below_which_heat_is_carried_cm-1": {"50%": 61, "90%": 123}, "percent_of_heat_by_frequency_cm-1": {"0 to 40": 27, "40 to 60": 22, "60 to 80": 19, "80 to 100": 15, "100 to 120": 7, "120 to 140": 2, "140 to 160": 2, "160 to 180": 2, "over 180": 4}, "percent_of_heat_by_branch": {"1": 32, "2": 35, "3": 19, "4": 3, "5": 1, "6": 1, "7 to 48": 9}, "modes_that_carry_the_most_heat": [{"branch": 2, "at": "q = (1/9, 0, 0)", "equivalent_wavevectors": 2, "frequency_cm-1": 24, "speed_km_per_s": 3.5, "lifetime_ps": 670, "percent_of_heat": 3.0}, {"branch": 2, "at": "q = (0, 1/7, 1/9)", "equivalent_wavevectors": 4, "frequency_cm-1": 39, "speed_km_per_s": 3.7, "lifetime_ps": 310, "percent_of_heat": 2.7}, {"branch": 3, "at": "q = (0, 0, 1/9)", "equivalent_wavevectors": 2, "frequency_cm-1": 51, "speed_km_per_s": 7.5, "lifetime_ps": 120, "percent_of_heat": 2.5}, {"branch": 2, "at": "q = (1/9, 1/7, 0)", "equivalent_wavevectors": 4, "frequency_cm-1": 39, "speed_km_per_s": 3.8, "lifetime_ps": 240, "percent_of_heat": 2.3}, {"branch": 2, "at": "q = (0, 0, 1/9)", "equivalent_wavevectors": 2, "frequency_cm-1": 27, "speed_km_per_s": 3.9, "lifetime_ps": 410, "percent_of_heat": 2.2}, {"branch": 1, "at": "q = (1/9, 1/7, 0)", "equivalent_wavevectors": 4, "frequency_cm-1": 35, "speed_km_per_s": 3.5, "lifetime_ps": 280, "percent_of_heat": 2.2}, {"branch": 1, "at": "q = (0, 0, 1/9)", "equivalent_wavevectors": 2, "frequency_cm-1": 24, "speed_km_per_s": 3.6, "lifetime_ps": 470, "percent_of_heat": 2.2}, {"branch": 3, "at": "q = (0, 1/7, 0)", "equivalent_wavevectors": 2, "frequency_cm-1": 52, "speed_km_per_s": 6.8, "lifetime_ps": 110, "percent_of_heat": 2.2}], "heat_capacity_weighted_anharmonic_linewidth_percent_of_frequency": 0.84, "cubic_forces_at_classical_thermal_displacements_percent_of_harmonic": 14, "four_phonon_percent_of_heat_carrying_phonons_scattering": 4, "tunnelling_percent_of_conductivity": 1}, "ground_state": {"method": "r²SCAN", "program": "dft", "energy_above_hull_meV_per_atom": 81, "magnetic_order": "none"}, "notes_on_the_results": {"notes": ["The conductivity would be 5% higher without four-phonon scattering, and 1% lower in the relaxation-time approximation.", "Our own correction for the longest sound waves, which phono3py's mesh samples poorly, gives 17% of the conductivity.", "By the fitted force constants, the lowest optical mode at Γ is 102 cm⁻¹, with 67% of its kinetic energy on Zn, 23% on Ge and 10% on N; and the lowest mode of the waves that double the cell, at q = (1/2, 0, 0), is 77 cm⁻¹, moving the atoms mostly along b, with 44% of its kinetic energy on Ge, 41% on Zn and 15% on N. A mode can be low because its atoms are heavy, so these shares needn't show which atom is held most loosely.", "A separate calculation of its harmonic spectrum, by frozen waves, found no imaginary mode at its own wavevectors.", "The remaining notes are on the crystal's structure and ground state.", "The crystal lies 81 meV per atom above another structure of this formula, a measured one (COD 1528213) in space group Pna2_1."]}, "run_times": {"this_property": ["Drawing of randomly displaced supercells: 2 s on 4 vCPUs (AMD EPYC).", "r²SCAN single point, 58 runs: from 7 s (80 atoms, 4 k-points) to 15 s (80 atoms, 2×2×2 k-mesh) on 16 vCPUs, summing to 10 min.", "r²SCAN single point, 32 runs: from 13 s (48 atoms, 9 k-points) to 24 s (48 atoms, 2×2×2 k-mesh) on 4 vCPUs (AMD EPYC), summing to 10 min.", "r²SCAN DFPT permittivity and Born charges with their ground state (16 atoms, 90 k-points, further k-points of its own for the field's response): 48 s on 16 vCPUs (AMD EPYC).", "phono3py and FourPhonon, phonon Boltzmann transport with three-phonon scattering and randomly sampled four-phonon processes, after a fit of force constants to given forces (16 atoms, 567 three-phonon q-points): 6.3 min on 16 vCPUs (AMD EPYC).", "Together these used 5.3 vCPU-hours."]}}